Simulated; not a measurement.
{"fragment": "SiH2Cl2", "formula": "SiH2Cl2", "covered_by": "iPr-dad*, 1 in the cell, or 0.6 a nm²", "abbreviations": {"iPr-dad": "1,4-diisopropyl-1,4-diazabutadiene, C8H16N2"}, "face": "NiSi(111)", "about": "Part of a network of reactions for the thermal atomic layer deposition of NiSi on itself. The slab was cut from the crystal at rev-vdW-DF2's lattice (a = 5.156, b = 3.364, c = 5.600 Å), and is 8.2 Å thick, with its lowest 57% of atoms held and Ni and Si outermost. In rev-vdW-DF2 it had the lowest surface energy, by only 1 to 3%, of 39 endings of 9 low-index faces that aren't polar, each in its smallest cell, at chemical potentials midway between those of the film's equilibria with its two neighbouring solids. In rev-vdW-DF2's tests of this slab with Cl, CO and an adatom, a finer k-mesh than the energies' moved an energy of adsorption by up to 0.01 eV (0.8%), a wider cell (where the site was the same) by 0.009 eV (0.7%), and more held layers by 0.03 eV (2.3%), where the percentages are of those energies' mean size.", "method": "Plane-wave PAW DFT in our DFT code. rev-vdW-DF2 made the structures and vibrations, from starts that learned potentials proposed, and r²SCAN+rVV10, optB88-vdW and RPBE are single points on those structures. optB88-vdW is close kin to rev-vdW-DF2, so their agreement shows little. RPBE has no dispersion, so it binds large fragments too weakly, to the slab and to each other. A star marks what is adsorbed. Energies are electronic, with no zero-point energy unless they say so. PET-MAD ran with D3 dispersion. The slab is Ni56Si64, with its lowest 68 atoms held, in a cell of 1.54 nm² by 27.5 Å, with a dipole correction. Its k-mesh is 2×2 shifted for structures and 3×3 shifted for energies, which are extrapolated from a Gaussian smearing of 0.2 eV. Each energy had a search for lower electronic states. rev-vdW-DF2's also tested for a magnet, and the other methods have spin only where it found one. In a bond or a structure the slab's atoms are marked (s) and the layer's (l), and z is from the slab's highest atom under the layer alone. Atoms count as bonded within 1.22 times the sum of their covalent radii plus 0.1 Å, and hollows of different stacking aren't told apart. Wavenumbers are with the slab held still, so by the reduced mass the stretch of a bond to one of its atoms is too low, by up to about half where that atom is much the lighter. The layer is held still too, so the stretch of a heavy atom's bond to one of its light atoms can be several times too low. The layer's copies are spectators, and whatever the equation names is added to them. Every structure has that same count, which stay whole on the slab but are arranged anew, and its energy is taken against the layer alone, as its own search arranged it, which needn't be the lowest way. What is added can squeeze the spectators into the rest of a small cell, which can cost more than on a wide face at this coverage. Only a metal atom that is added, bare or in a complex, may bond to spectators, and not if one of its ligands is their like. Any other bond to one counts as another species, and so as another step. Whether such a layer would form, or last at a process's temperature, isn't tested here.", "the_layer_alone_in_rev-vdW-DF2": {"copies_by_their_bonds": {"C to 1 Si; N to 1 Si (×2)": 1}}, "known_errors": ["Against 9 binding energies of H, O and small molecules on Ru, Rh and Ir, derived from measurements, the mean absolute error was 0.33 eV (29% of the mean size) in rev-vdW-DF2, 0.49 (43%) in r²SCAN+rVV10, 0.33 (29%) in optB88-vdW and 0.29 (25%) in RPBE. In rev-vdW-DF2, all of them were too strong. RPBE's error is mostly that of NH₃ and two alkanes, which it binds too weakly or not at all. In rev-vdW-DF2, 7 differences between them of over 0.2 eV (0.61 on average) were 25% off, and 100% had the right sign. So rev-vdW-DF2 missed our pass mark (0.2 eV and 25%, with differences under 50% off and 85% right in sign). Trends between faces are barely tested. No measured case had a halogen, a precursor or a large ligand, or was on Mo or a compound.", "That check is of clean faces. Among spectators only two values were checked, water's binding among O on Ru and CO's barrier to burning among O on Rh (with 0.44 of a layer, against the measured 0.5), and the mean absolute error was 0.18 eV (20% of the mean size) in rev-vdW-DF2, 0.33 (37%) in r²SCAN+rVV10, 0.18 (21%) in optB88-vdW and 0.27 (30%) in RPBE. These are too few for a pass.", "A lower arrangement may exist. A fragment that is no step's reactant has seldom had such a start.", "Of 161 random states and tops on covered faces, a search twice as long from another seed found one lower by over 0.1 eV for 29 (18%), by 1.12 eV at most, and only a higher one for 25. It found one for 1 of the 2 that had none.", "In 14 random cases with no spin in the narrower cells, VASP's r²SCAN+rVV10 gave the saddles' heights over their two ends within 0.008 eV of this program's on average (1.0% of their mean size), and 0.04 eV at worst."], "search": "The learned potential PET-MAD relaxed 56 starts, and then 32 changes to the lowest. The starts brought the free molecule down onto the layer or into a hole in it, or took its poses from the clean face, so a lower form may lie behind a barrier. Another learned potential relaxed the lowest again. DFT relaxed 5 of the proposed structures.", "reaction": "SiH2Cl2(g) → SiH2Cl2*", "its_energy_eV": {"covered": {"rev-vdW-DF2": -0.47, "r²SCAN+rVV10": -0.47, "optB88-vdW": -0.56, "RPBE": 0.12, "range": "0.68 eV, 168% of their mean size (0.09 eV without RPBE)", "signs": "differ, but only by RPBE's"}, "clean": {"rev-vdW-DF2": -0.4, "r²SCAN+rVV10": -0.42, "optB88-vdW": -0.49, "RPBE": 0.21}}, "rise_from_the_clean_face_eV": {"rev-vdW-DF2": -0.07, "r²SCAN+rVV10": -0.05, "optB88-vdW": -0.08, "RPBE": -0.09, "range": "0.04 eV, of values near zero (0.03 eV without RPBE)", "signs": "agree"}, "in_rev-vdW-DF2": {"bonded": "no bond to the slab", "bonded_on_the_clean_face": "no bond to the slab", "bonds_to_the_slab_Å": "none, and the nearest contact is 2.57 Å", "own_bonds_Å": {"Cl1–Si2": 2.07, "Si2–H3": 1.49, "Si2–H4": 1.48, "Si2–Cl5": 2.07}, "bader_charge_e": -0.1, "bader_charges_e": {"Cl1": -0.75, "Si2": 2.7, "H3": -0.65, "H4": -0.64, "Cl5": -0.76}, "work_function_eV": {"the_layer_alone": 3.88, "with_it": 4.2}, "wavenumbers_cm-1": "13 17 20 37 56 86 174 479 535 582 673 768 855 2106 2182", "to_the_nearest_spectators_Å": ["Cl5–H(l) 3.38"], "structure_Å": "Cl1 0.00 0.00 3.97; Si2 0.72 -1.56 2.83; H3 -0.36 -1.94 1.87; H4 2.00 -1.11 2.21; Cl5 1.10 -3.18 4.06; H(l) 3.43 -5.54 3.43"}, "notes": ["Some of the clean face's values are from a cell of another width."], "run_times": ["a search for a fragment's layers with the learned potential PET-MAD (276 atoms): 7,691 s on 16 vCPUs (AMD EPYC).", "anneals by molecular dynamics, and relaxations with a learned potential, and not DFT (146 atoms): 81 s on one shared H100.", "relaxations with a learned potential, and not DFT, 2 runs (146 to 151 atoms): 2 to 3 s each on one shared H100.", "rev-vdW-DF2 relaxation of a slab in our DFT code, 9 runs (146 to 151 atoms): 213 to 848 s each on 16 vCPUs (AMD EPYC).", "rev-vdW-DF2 single point on a slab in our DFT code, with a search for lower electronic states, 3 runs (146 to 151 atoms): 67 to 867 s each on 16 vCPUs (AMD EPYC, Intel Xeon).", "a search for a fragment's poses with the learned potential PET-MAD (125 atoms): 690 s on 16 vCPUs (AMD EPYC).", "a search for a fragment's poses among spectators with the learned potential PET-MAD, 2 runs (151 atoms): 504 to 655 s each on 16 vCPUs (AMD EPYC).", "r²SCAN+rVV10 single point on a slab in our DFT code, with a search for lower electronic states, 2 runs (146 to 151 atoms): 250 to 491 s each on 16 vCPUs (AMD EPYC).", "optB88-vdW single point on a slab in our DFT code, with a search for lower electronic states, 2 runs (146 to 151 atoms): 128 to 157 s each on 16 vCPUs (AMD EPYC, Intel Xeon).", "RPBE single point on a slab in our DFT code, with a search for lower electronic states, 2 runs (146 to 151 atoms): 86 to 128 s each on 16 vCPUs (AMD EPYC).", "rev-vdW-DF2 force constants of an adsorbate by finite differences in our DFT code (151 atoms): 1,103 s on 16 vCPUs (Intel Xeon)."]}